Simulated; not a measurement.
{"formula": "TiTaCAs", "space_group": "P6_3mc", "property": "electric field gradients and quadrupole couplings", "method": {"name": "r²SCAN", "program": "dft", "known_error": "In our tests on 74 crystals, 83 quadrupole couplings of various elements lay typically 10% from the measured ones, and within 25% four times in five, though small ones can be far off."}, "notes": ["The gradients are for atoms at rest. Vzz is the tensor's principal value of largest size. A coupling is the size of eQVzz/h, for the isotope's tabulated quadrupole moment Q (Stone, IAEA, INDC(NDS)-0833, 2021).", "Spin–orbit coupling is left out, which can move the gradients at and beside Ta. In our tests it moved some heavy elements' by next to nothing, and Bi's in Bi₂Se₃ by over half."], "caution": "Some of these results are doubtful; see the notes after them.", "structure": {"cell": {"a": 3.273, "c": 11.801}, "sites": [["Ti", "2b", "1/3", "2/3", 0], ["Ta", "2b", "1/3", "2/3", 0.3084], ["C", "2a", 0, 0, 0.4066], ["As", "2b", "1/3", "2/3", 0.6528]], "relaxed_in": "r²SCAN", "starting_structure": "a calculated one from the Open Quantum Materials Database"}, "values": {"sites": {"Ti": {"Vzz_1e21_V_per_m2": 0.65, "asymmetry": 0.0, "isotope": "49Ti", "quadrupole_coupling_size_MHz": 3.9, "highest_NQR_line_MHz": 0.837}, "Ta": {"Vzz_1e21_V_per_m2": -2.19, "asymmetry": 0.0, "isotope": "181Ta", "quadrupole_coupling_size_MHz": 168, "highest_NQR_line_MHz": 35.9}, "C": {"Vzz_1e21_V_per_m2": 0.19, "asymmetry": 0.0}, "As": {"Vzz_1e21_V_per_m2": -4.42, "asymmetry": 0.0, "Vzz_axis": "along c", "isotope": "75As", "quadrupole_coupling_size_MHz": 33.2, "highest_NQR_line_MHz": 16.6}}}, "ground_state": {"method": "r²SCAN", "program": "dft", "energy_above_hull_meV_per_atom": 0, "magnetic_order": "none"}, "notes_on_the_results": {"notes": ["By Löwdin's projections, As's p orbital along the axis of Vzz holds 1.32 electrons, and the two across it 1.23 each on average. These counts move charge from anions to cations, so they compare only between sites with like neighbours, and to about 0.03 electron. In our tests an imbalance of under 0.2 electron followed the gradient poorly.", "At Ti, Ta and C, a coarser mesh of k-points may change the gradient by up to a quarter, or by 0.04 × 10²¹ V/m² where it is small."]}, "run_times": {"this_property": ["r²SCAN single point with electric field gradients (8 atoms, 4,375 k-points): 17 s on 16 vCPUs (AMD EPYC).", "r²SCAN single point with electric field gradients (8 atoms, 2,166 k-points): 37 s on 4 vCPUs (AMD EPYC).", "r²SCAN single point (8 atoms, 1,125 k-points): 19 s on 4 vCPUs (AMD EPYC).", "Together these used 8.3 vCPU-minutes."]}}